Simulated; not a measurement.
{"formula": "Ti2Se9", "space_group": "P-1", "property": "large polarons", "method": {"name": "r²SCAN+rVV10, by Fröhlich's model and Feynman's solution of it, from the band masses, the Born charges and the vibrations at Γ, with the response to a field in r²SCAN", "program": "dft", "known_error": "In our tests on six simple semiconductors and halides, the electrons' coupling lay within 20% of the value that follows from measurements in five (listed by Devreese, arXiv:cond-mat/0004497) and was half of it in CuCl (whose measured phonon we took from memory), and holes, edges of d or f bands and compounds of Pb, Bi or Po weren't tested."}, "notes": ["Spin–orbit coupling is left out. Where an edge is made of the levels of Se, other than s levels, it can change that carrier's mass severalfold, and the other values change with the mass.", "Masses are in electron masses, at the polar phonons' energy from each band edge, and α is the Fröhlich coupling. The model leaves out short-range forces, which can trap a carrier whatever its α.", "Here k is in the reciprocal vectors of the cell that is given."], "caution": "Some of these results are doubtful; see the notes after them.", "values": {"electron_frohlich_coupling": 1.78, "electron_polaron_binding_meV": 27, "electron_polaron_mass_m_e": 2.0, "hole_frohlich_coupling": 1.45, "hole_polaron_binding_meV": 23, "hole_polaron_mass_m_e": 1.7, "mean_longitudinal_polar_phonon_meV": 16}, "structure": {"cell": {"a": 8.189, "b": 8.294, "c": 8.43, "alpha": 97.52, "beta": 95.21, "gamma": 91.06}, "sites": [["Ti", "2i", 0.0893, 0.1491, 0.1152], ["Ti", "2i", 0.4052, 0.3899, 0.3499], ["Se", "2i", 0.052, 0.5897, 0.7731], ["Se", "2i", 0.0812, 0.8414, 0.1611], ["Se", "2i", 0.1125, 0.281, 0.4156], ["Se", "2i", 0.1638, 0.0224, 0.8252], ["Se", "2i", 0.2258, 0.4277, 0.0881], ["Se", "2i", 0.3116, 0.6641, 0.508], ["Se", "2i", 0.4079, 0.0942, 0.1949], ["Se", "2i", 0.468, 0.3154, 0.6459], ["Se", "2i", 0.4758, 0.6923, 0.9214]], "relaxed_in": "r²SCAN+rVV10", "starting_structure": "a guess, made by putting other elements into another crystal's structure, and relaxing or resizing it with learned potentials"}, "ground_state": {"method": "r²SCAN+rVV10", "program": "dft", "energy_above_hull_meV_per_atom": 26, "magnetic_order": "none"}, "notes_on_the_results": {"notes": ["ε∞ is 8.82 and ε₀ is 15.8, and 1/ε∞ − 1/ε₀, as a mean over directions, is 0.0427. The longitudinal polar modes that screen most lie between 9 and 34 meV. One mean stands for them only roughly.", "Electrons, at Γ: the conductivity mass is 1.2, and α uses ⟨√m⟩² = 1.7. Summed over the polar modes, α is 1.78, and with a mean phonon of 15 meV the length √(ħ/2mω) is 12.2 Å. The polaron is bound by 27.0 meV, and its mass is 2.0. With the band's anisotropy, the coupling is taken to add to the polaron's mass as α = 2.43 would in a round band. By direction and band, the masses run from about 0.49 to 5.7 or more, so one mass stands for them only roughly.", "Holes, at a point near k = (0.31, 0.05, −0.36): the conductivity mass is 1.2, and α uses ⟨√m⟩² = 1.4. Summed over the polar modes, α is 1.45, and with a mean phonon of 16 meV the length √(ħ/2mω) is 13.2 Å. The polaron is bound by 23.5 meV, and its mass is 1.7. With the band's anisotropy, the coupling is taken to add to the polaron's mass as α = 1.91 would in a round band. By direction and band, the masses run from about 0.66 to 3.9 or more, so one mass stands for them only roughly. Another valley at a point near k = (0.29, 0.46, 0.11), 0.05 eV further from the gap, is left out.", "With so narrow a calculated gap, ε∞ and a light band's mass can be far off, and the polarons' values with them.", "The remaining notes are on the crystal's structure and ground state.", "At its size, the gap in r²SCAN+rVV10 is typically 20 to 40% too narrow, by our tests, and can be under half the real one."]}, "run_times": {"this_property": ["r²SCAN+rVV10 finite-difference Γ-point phonons with their ground state (22 atoms, 48 k-points): 26 min on 16 vCPUs (Intel Xeon).", "r²SCAN DFPT permittivity and Born charges with their ground state (22 atoms, 48 k-points, further k-points of its own for the field's response): 5.0 min on 16 vCPUs (Intel Xeon).", "r²SCAN+rVV10 single point with band energies, 6 runs (22 atoms, 48 k-points): from 11 s (bands at 30 k-points) to 2.6 min (bands at 393 k-points) on 16 vCPUs, summing to 7.2 min.", "Together these used 10 vCPU-hours."]}}